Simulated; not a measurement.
{"material": "amorphous SiO₂/largely crystalline HfO₂ with an oxide layer of 50% Ba and 50% Pa", "family": "dipole layers between amorphous silica and largely crystalline hafnia", "design": {"dopant": "Ba", "codopant": "Pa", "share": 50}, "added_cations_1e14_per_cm2": {"Ba": 3.63, "Pa": 3.63}, "method": "Learned potentials made this structure. NEP89 quenched the two films, and PET-MAD relaxed them, and then, with every mass set to 25 u, melted the middle of the stack at 5000 K, held it at 3200 K for 4.5 ps, cooled it to 1400 K in 9 ps and then to 100 K, and relaxed it. r²SCAN at 500 eV (PAW, Γ point, dipole correction) then relaxed it for up to 12 steps, towards 0.12 eV/Å. Atoms tagged 0 stayed where the potentials put them, and those tagged 2 moved as one body. The undoped stacks' and crystalline oxides' values were calculated beforehand in the DFT code, with the same PAW files. A threshold shift is the vacuum step of a blank, which is the same stack with a layer of HfO₂, less this stack's.", "check_against_measurements": "This method missed its check: for six elements, differences between mean shifts were 0.32 V off, where 0.25 was allowed and predicting no change gives 0.44. That supports a large change's direction, and not its size. The other quantities are unchecked. No measured shift was compared for Ba. No measured shift was compared for Pa.", "limits": "There is no silicon channel, gate metal or fixed charge, and the layer was put at the interface by hand. The potentials have no explicit long-range electrostatics. PET-MAD's energies favour large dipoles more than r²SCAN's do, so it probably exaggerates differences between layers. The slab's free faces can set its gap. The melt's height is fixed by an assumed volume for each oxide, which the added thickness mostly repeats.", "note": "This is one small glass. Its step scatters from glass to glass by 0.6 to 1.2 V, depending on the layer, so only the mean of many is a prediction. A state's shares are as the DFT code divides it among the atoms, and another division would give other shares.", "zero_of_the_shifts": "The blank only adds HfO₂ to HfO₂, which should shift nothing, yet its vacuum step lies 0.26 ± 0.05 V from that of the stack with no layer, for an unknown cause. So the zero of these shifts is unsure by about that much, and those from the blank were mostly more negative than the measured ones.", "threshold_shift_of_all_cells_V": {"mean": -0.665, "standard_error": 0.073, "cells": 128, "mean_from_the_stack_with_no_layer": -0.401}, "r2SCAN": {"vacuum_step_hafnia_less_silica_eV": -1.762, "slab_gap_eV": 2.63, "highest_filled_state_shares": {"O": 0.95, "Si": 0.04, "Hf": 0.0, "Ba": 0.01, "Pa": 0.0}, "lowest_empty_state_shares": {"O": 0.13, "Si": 0.0, "Hf": 0.02, "Ba": 0.0, "Pa": 0.85}, "threshold_shift_V": 0.756, "largest_force_left_eV_per_angstrom": 0.615, "dopants": {"Ba": {"effective_coordination_number": 6.41, "oxygen_bond_angstrom": 2.783, "share_of_its_oxygens_on_Si": 0.69, "share_of_its_oxygens_on_Hf": 0.46}, "Pa": {"effective_coordination_number": 5.65, "oxygen_bond_angstrom": 2.198, "share_of_its_oxygens_on_Si": 0.33, "share_of_its_oxygens_on_Hf": 0.62}}, "Si_O_Si_bridges": 38, "oxygens_on_one_Si": 20, "O_O_bonds": 0}, "structure_from_the_learned_potentials": {"cell_angstrom": [10.5, 10.5, 30.0], "elements": "O Si O Si O O O O O O Si O Si O O O O Si O Si O O O Si O O Si O O O O Si Si Si O O Si O Si O O O O O O O Si Si Si O Si O Si Si O Si O O O O Si O Si Si O O O O O O Si O O Hf O O Hf Hf Hf Hf O Hf O O Hf O Hf Hf Hf Hf O Hf O O O Hf O O Hf Hf O O O O O O O O O O O Hf Hf O O O O O Hf O Hf Hf O Hf Hf O O O Hf O O O O O O O Hf O O O O O O O O O O Ba Pa Ba O O Pa O O O O O Ba Pa O O O O Ba Pa", "tags": "0111001110100100101001000110011000001110001100011101000001111011111110112112122221121222211112211221122221221212112122212112111222211211111212111111111111111111111111", "positions_angstrom": [[3.092, 1.121, 7.732], [10.25, 4.438, 11.445], [5.325, 5.328, 9.855], [6.328, 9.071, 11.129], [2.183, 6.984, 5.941], [3.866, 6.94, 7.982], [7.615, 1.571, 10.309], [9.976, 8.159, 10.245], [1.571, 2.215, 9.72], [9.058, 6.115, 8.65], [2.289, 10.028, 11.277], [5.565, 9.463, 7.574], [1.804, 0.98, 8.698], [0.323, 5.692, 10.59], [3.583, 2.873, 5.918], [0.832, 9.074, 6.58], [9.726, 3.324, 10.356], [8.568, 6.41, 7.14], [1.895, 10.181, 9.694], [7.041, 9.083, 8.135], [3.903, 4.361, 8.215], [7.55, 8.971, 12.199], [1.005, 6.893, 8.253], [4.42, 4.039, 6.701], [9.868, 6.897, 6.25], [5.495, 7.708, 11.462], [6.357, 1.521, 11.41], [9.535, 0.22, 5.571], [8.294, 2.97, 8.201], [3.209, 6.346, 18.91], [3.47, 8.975, 11.325], [8.001, 0.454, 6.104], [0.483, 0.132, 6.306], [3.167, 1.306, 6.127], [6.786, 10.088, 5.366], [8.024, 4.979, 6.517], [3.85, 7.409, 11.605], [7.034, 8.978, 15.505], [10.497, 7.103, 14.545], [7.524, 7.674, 7.382], [7.779, 2.079, 5.926], [0.487, 0.898, 7.753], [7.049, 8.879, 9.699], [9.273, 4.749, 12.649], [7.997, 10.326, 7.633], [5.934, 3.531, 6.908], [3.774, 6.914, 6.337], [8.248, 2.985, 9.812], [1.137, 1.982, 11.281], [10.329, 1.06, 11.635], [7.532, 3.424, 6.849], [5.635, 4.84, 12.464], [3.947, 5.738, 9.088], [5.308, 9.598, 5.977], [4.627, 8.132, 5.626], [0.841, 7.464, 6.729], [4.285, 0.281, 5.559], [7.405, 4.181, 10.495], [5.658, 0.039, 11.182], [7.772, 5.356, 18.439], [8.377, 3.897, 18.105], [4.343, 5.45, 5.873], [10.346, 6.773, 9.465], [5.86, 4.285, 10.983], [9.306, 6.861, 15.683], [3.492, 6.885, 13.053], [1.058, 3.468, 12.014], [3.211, 6.432, 10.404], [5.305, 2.718, 10.925], [1.712, 0.873, 5.495], [8.108, 10.229, 15.488], [2.416, 1.07, 11.862], [3.782, 3.044, 22.627], [4.395, 6.774, 20.613], [4.112, 2.874, 18.331], [8.982, 8.29, 24.582], [5.172, 10.19, 20.738], [10.279, 3.039, 24.21], [2.368, 8.292, 23.109], [5.031, 3.04, 24.211], [6.503, 10.04, 22.819], [5.694, 1.864, 16.804], [10.428, 1.049, 19.872], [9.032, 6.539, 22.624], [10.157, 8.153, 17.057], [8.982, 1.292, 24.581], [10.279, 6.539, 24.209], [10.28, 10.039, 24.21], [7.616, 1.29, 23.106], [0.605, 4.793, 16.405], [10.346, 5.945, 20.217], [3.696, 3.127, 20.351], [8.697, 7.935, 18.577], [9.031, 10.038, 22.624], [3.733, 8.292, 24.585], [2.482, 2.481, 16.984], [7.299, 1.146, 15.808], [3.733, 4.796, 24.586], [2.367, 4.793, 23.11], [1.336, 7.09, 19.526], [7.07, 2.809, 18.312], [0.923, 4.79, 24.632], [3.733, 1.293, 24.584], [8.983, 4.791, 24.582], [1.254, 6.542, 22.821], [3.656, 10.044, 19.592], [9.033, 3.04, 22.623], [6.176, 8.289, 24.63], [5.285, 1.848, 20.657], [6.504, 3.039, 22.821], [8.998, 9.861, 16.844], [5.03, 10.039, 24.211], [0.522, 3.085, 20.264], [8.012, 8.216, 21.025], [6.175, 1.289, 24.632], [9.795, 7.537, 13.17], [1.254, 3.04, 22.822], [1.254, 10.042, 22.822], [7.617, 4.79, 23.106], [5.003, 4.674, 20.226], [2.366, 1.291, 23.11], [8.47, 6.406, 20.118], [2.181, 4.412, 20.933], [7.616, 8.29, 23.107], [1.705, 10.386, 19.413], [7.538, 4.827, 21.054], [2.604, 7.852, 20.92], [3.782, 10.041, 22.626], [5.03, 6.539, 24.21], [6.503, 6.539, 22.819], [3.782, 6.543, 22.626], [7.804, 1.305, 21.021], [9.053, 10.334, 14.176], [0.925, 8.29, 24.634], [9.114, 3.397, 19.51], [2.212, 1.64, 20.766], [6.974, 3.014, 20.389], [1.274, 3.386, 18.53], [0.573, 6.341, 17.697], [0.925, 1.289, 24.634], [5.048, 7.201, 16.536], [6.175, 4.789, 24.632], [5.306, 10.346, 17.234], [2.808, 4.714, 16.613], [6.76, 9.953, 19.414], [1.908, 0.704, 17.639], [0.815, 8.313, 15.307], [8.924, 2.561, 13.992], [6.429, 8.572, 17.6], [3.215, 4.475, 13.584], [1.208, 9.353, 12.298], [0.248, 8.956, 20.28], [4.656, 5.305, 17.597], [5.671, 4.023, 16.381], [1.135, 2.998, 15.631], [5.806, 7.102, 19.039], [0.849, 5.71, 14.63], [6.93, 1.723, 12.862], [3.101, 9.446, 15.787], [8.905, 9.964, 20.209], [1.37, 8.697, 18.14], [9.268, 3.88, 16.779], [5.338, 8.332, 21.27], [3.979, 1.783, 15.813], [7.19, 6.555, 13.491], [9.651, 9.438, 12.068]]}, "structure_after_r2SCAN": {"cell_angstrom": [10.5, 10.5, 30.0], "elements": "O Si O Si O O O O O O Si O Si O O O O Si O Si O O O Si O O Si O O O O Si Si Si O O Si O Si O O O O O O O Si Si Si O Si O Si Si O Si O O O O Si O Si Si O O O O O O Si O O Hf O O Hf Hf Hf Hf O Hf O O Hf O Hf Hf Hf Hf O Hf O O O Hf O O Hf Hf O O O O O O O O O O O Hf Hf O O O O O Hf O Hf Hf O Hf Hf O O O Hf O O O O O O O Hf O O O O O O O O O O Ba Pa Ba O O Pa O O O O O Ba Pa O O O O Ba Pa", "tags": "0111001110100100101001000110011000001110001100011101000001111011111110112112122221121222211112211221122221221212112122212112111222211211111212111111111111111111111111", "positions_angstrom": [[3.092, 1.121, 7.732], [10.401, 4.364, 11.401], [5.468, 5.43, 9.641], [6.444, 9.134, 11.15], [2.183, 6.984, 5.941], [3.866, 6.94, 7.982], [7.7, 1.671, 10.518], [10.032, 8.143, 10.151], [1.658, 2.218, 9.702], [9.058, 6.115, 8.65], [2.426, 9.972, 11.166], [5.565, 9.463, 7.574], [1.804, 0.98, 8.698], [0.385, 5.656, 10.549], [3.583, 2.873, 5.918], [0.832, 9.074, 6.58], [9.824, 3.284, 10.309], [8.568, 6.41, 7.14], [1.878, 10.153, 9.644], [7.041, 9.083, 8.135], [3.903, 4.361, 8.215], [7.706, 9.089, 12.176], [1.005, 6.893, 8.253], [4.42, 4.039, 6.701], [9.868, 6.897, 6.25], [5.644, 7.755, 11.519], [6.297, 1.618, 11.439], [9.535, 0.22, 5.571], [8.294, 2.97, 8.201], [3.435, 5.758, 18.295], [3.618, 8.936, 11.086], [8.001, 0.454, 6.104], [0.483, 0.132, 6.306], [3.167, 1.306, 6.127], [6.786, 10.088, 5.366], [8.024, 4.979, 6.517], [4.005, 7.416, 11.598], [7.868, 8.465, 15.35], [10.738, 6.672, 14.005], [7.524, 7.674, 7.382], [7.779, 2.079, 5.926], [0.487, 0.898, 7.753], [7.1, 8.912, 9.698], [9.431, 4.6, 12.634], [7.997, 10.326, 7.633], [5.934, 3.531, 6.908], [3.774, 6.914, 6.337], [8.322, 3.01, 9.813], [1.276, 1.918, 11.254], [10.485, 0.99, 11.607], [7.532, 3.424, 6.849], [5.667, 4.961, 12.241], [3.947, 5.738, 9.088], [5.308, 9.598, 5.977], [4.627, 8.132, 5.626], [0.841, 7.464, 6.729], [4.285, 0.281, 5.559], [7.519, 4.266, 10.431], [5.726, 0.088, 11.202], [8.006, 4.828, 17.781], [8.573, 3.352, 17.484], [4.343, 5.45, 5.873], [10.368, 6.722, 9.432], [5.945, 4.387, 10.786], [9.68, 6.142, 15.161], [3.624, 7.081, 13.092], [1.212, 3.413, 11.923], [3.335, 6.341, 10.493], [5.352, 2.821, 10.758], [1.712, 0.873, 5.495], [8.674, 9.902, 15.408], [2.584, 1.01, 11.772], [3.961, 2.492, 21.945], [4.591, 6.201, 19.976], [4.368, 2.3, 17.603], [9.162, 7.738, 23.899], [5.278, 9.669, 20.107], [10.458, 2.487, 23.528], [2.547, 7.74, 22.427], [5.21, 2.488, 23.529], [6.682, 9.488, 22.137], [5.79, 1.363, 16.116], [10.647, 0.484, 19.342], [9.211, 5.987, 21.942], [10.34, 7.615, 16.591], [9.161, 0.74, 23.899], [10.458, 5.987, 23.527], [10.46, 9.487, 23.528], [7.796, 0.738, 22.424], [0.73, 4.428, 15.692], [10.48, 5.409, 19.578], [3.777, 2.552, 19.624], [8.692, 7.406, 17.881], [9.21, 9.486, 21.942], [3.913, 7.74, 23.903], [2.602, 1.986, 16.345], [7.67, 0.666, 15.573], [3.912, 4.244, 23.904], [2.546, 4.241, 22.428], [1.559, 6.465, 18.939], [7.181, 2.374, 17.675], [1.103, 4.238, 23.95], [3.912, 0.741, 23.902], [9.162, 4.239, 23.9], [1.433, 5.99, 22.139], [3.857, 9.505, 18.856], [9.212, 2.488, 21.941], [6.355, 7.737, 23.948], [5.393, 1.298, 19.987], [6.684, 2.487, 22.139], [9.622, 9.637, 16.75], [5.21, 9.487, 23.529], [0.656, 2.486, 19.735], [8.19, 7.713, 20.349], [6.354, 0.737, 23.95], [9.912, 7.318, 12.788], [1.433, 2.488, 22.14], [1.433, 9.49, 22.139], [7.797, 4.238, 22.424], [5.197, 4.039, 19.563], [2.545, 0.739, 22.428], [8.612, 5.886, 19.46], [2.379, 3.927, 20.314], [7.796, 7.738, 22.424], [1.893, 9.805, 18.695], [7.715, 4.286, 20.378], [2.792, 7.346, 20.275], [3.961, 9.489, 21.944], [5.209, 5.987, 23.528], [6.682, 5.987, 22.137], [3.962, 5.991, 21.944], [7.938, 0.759, 20.329], [9.519, 10.116, 14.03], [1.104, 7.738, 23.952], [9.316, 2.808, 18.853], [2.437, 1.037, 20.193], [7.043, 2.497, 19.73], [1.655, 2.724, 18.117], [0.758, 5.788, 17.143], [1.104, 0.737, 23.952], [5.511, 6.548, 15.866], [6.354, 4.237, 23.95], [5.489, 9.767, 16.38], [3.022, 4.212, 16.055], [6.858, 9.434, 18.729], [2.054, 0.178, 16.97], [0.851, 7.933, 14.851], [8.967, 2.249, 13.69], [6.518, 8.037, 17.057], [3.56, 4.064, 13.288], [1.407, 9.248, 12.206], [0.332, 8.361, 19.472], [4.914, 4.72, 16.981], [5.826, 3.485, 15.642], [1.269, 2.6, 15.027], [5.978, 6.418, 18.401], [1.268, 5.429, 14.012], [6.574, 1.907, 12.97], [3.201, 8.999, 14.905], [9.062, 9.473, 19.509], [1.66, 8.07, 17.525], [9.467, 3.341, 16.162], [5.514, 7.788, 20.558], [4.07, 1.302, 15.137], [7.373, 6.39, 13.396], [9.831, 9.333, 11.965]]}, "run_times": ["melt and quench of 2 cells with the learned potential PET-MAD, 64 runs (166 atoms): 2,533 to 7,048 s each on 4 vCPUs (AMD EPYC, Intel Xeon).", "r²SCAN relaxation, 128 runs (166 atoms): 292 to 1,799 s each on 16 vCPUs (AMD EPYC, Intel Xeon).", "HSE06 single point, 4 runs (166 atoms): 450 to 884 s each on 16 vCPUs (AMD EPYC, Intel Xeon)."]}